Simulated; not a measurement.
{"material": "amorphous SiO₂/largely crystalline HfO₂ with an oxide layer of 50% Li and 50% Lu", "family": "dipole layers between amorphous silica and largely crystalline hafnia", "design": {"dopant": "Li", "codopant": "Lu", "share": 50}, "added_cations_1e14_per_cm2": {"Li": 3.63, "Lu": 3.63}, "method": "Learned potentials made this structure. NEP89 quenched the two films, and PET-MAD relaxed them, and then, with every mass set to 25 u, melted the middle of the stack at 5000 K, held it at 3200 K for 4.5 ps, cooled it to 1400 K in 9 ps and then to 100 K, and relaxed it. r²SCAN at 500 eV (PAW, Γ point, dipole correction) then relaxed it for up to 12 steps, towards 0.12 eV/Å. Atoms tagged 0 stayed where the potentials put them, and those tagged 2 moved as one body. The undoped stacks' and crystalline oxides' values were calculated beforehand in the DFT code, with the same PAW files. A threshold shift is the vacuum step of a blank, which is the same stack with a layer of HfO₂, less this stack's.", "check_against_measurements": "This method missed its check: for six elements, differences between mean shifts were 0.32 V off, where 0.25 was allowed and predicting no change gives 0.44. That supports a large change's direction, and not its size. The other quantities are unchecked. No measured shift was compared for Li. No measured shift was compared for Lu.", "limits": "There is no silicon channel, gate metal or fixed charge, and the layer was put at the interface by hand. The potentials have no explicit long-range electrostatics. PET-MAD's energies favour large dipoles more than r²SCAN's do, so it probably exaggerates differences between layers. The slab's free faces can set its gap. The melt's height is fixed by an assumed volume for each oxide, which the added thickness mostly repeats.", "note": "This is one small glass. Its step scatters from glass to glass by 0.6 to 1.2 V, depending on the layer, so only the mean of many is a prediction. A state's shares are as the DFT code divides it among the atoms, and another division would give other shares.", "zero_of_the_shifts": "The blank only adds HfO₂ to HfO₂, which should shift nothing, yet its vacuum step lies 0.26 ± 0.05 V from that of the stack with no layer, for an unknown cause. So the zero of these shifts is unsure by about that much, and those from the blank were mostly more negative than the measured ones.", "threshold_shift_of_all_cells_V": {"mean": -0.632, "standard_error": 0.084, "cells": 128, "mean_from_the_stack_with_no_layer": -0.367}, "r2SCAN": {"vacuum_step_hafnia_less_silica_eV": -1.603, "slab_gap_eV": 2.937, "highest_filled_state_shares": {"O": 0.94, "Si": 0.05, "Hf": 0.0, "Lu": 0.0, "Li": 0.01}, "lowest_empty_state_shares": {"O": 0.51, "Si": 0.0, "Hf": 0.47, "Lu": 0.02, "Li": 0.0}, "threshold_shift_V": 0.11, "largest_force_left_eV_per_angstrom": 0.049, "dopants": {"Li": {"effective_coordination_number": 2.93, "oxygen_bond_angstrom": 1.96, "share_of_its_oxygens_on_Si": 0.58, "share_of_its_oxygens_on_Hf": 0.42}, "Lu": {"effective_coordination_number": 5.16, "oxygen_bond_angstrom": 2.201, "share_of_its_oxygens_on_Si": 0.47, "share_of_its_oxygens_on_Hf": 0.63}}, "Si_O_Si_bridges": 42, "oxygens_on_one_Si": 12, "O_O_bonds": 0}, "HSE06_on_that_structure": {"vacuum_step_hafnia_less_silica_eV": -1.762, "slab_gap_eV": 3.978}, "structure_from_the_learned_potentials": {"cell_angstrom": [10.5, 10.5, 28.0], "elements": "O Si Si O O Si Si O O Si O O Si O O O O O Si O O O O O O O O O Si O O Si O O O Si Si O O O Si O O O Si O O Si O O Si Si Si O Si O O O O Si O O Si Si Si O Si Si O O O O Hf Hf O Hf Hf O O O Hf Hf O O O O O O O O O O Hf O O O Hf Hf Hf O O O O O O Hf O Hf O O O O O O O O O Hf Hf Hf O O O Hf O O O Hf O O Hf Hf Hf O O Hf O O Hf O O Hf O Hf O Lu Li Lu O Li O O O O Lu O Li Lu O Li", "tags": "1000101111101001001100001010101011101111000010000101110001101010001001101211121122121222121222211212211122211212112222212111111212112122221111221111111111111111", "positions_angstrom": [[10.348, 0.167, 9.882], [2.773, 7.508, 6.051], [5.548, 6.995, 6.855], [3.584, 1.217, 7.796], [2.382, 2.51, 9.675], [3.217, 6.475, 8.561], [10.392, 5.237, 10.583], [2.84, 2.976, 12.206], [3.457, 0.156, 10.265], [7.341, 8.133, 13.447], [8.117, 2.427, 9.434], [2.497, 7.604, 7.65], [1.841, 2.048, 13.137], [8.548, 8.969, 5.893], [0.393, 4.509, 6.629], [0.286, 9.185, 12.218], [6.854, 7.806, 7.367], [10.115, 5.268, 8.992], [3.602, 1.457, 9.372], [4.027, 8.553, 11.915], [9.142, 8.653, 8.463], [6.147, 5.694, 6.093], [2.276, 0.732, 5.663], [8.913, 0.657, 7.43], [10.116, 6.568, 11.54], [10.33, 0.14, 5.286], [0.928, 1.175, 12.116], [8.212, 4.478, 7.337], [10.403, 0.089, 11.5], [4.796, 1.503, 5.513], [1.372, 4.681, 10.864], [2.027, 4.667, 6.583], [3.158, 6.923, 10.112], [8.855, 0.419, 11.891], [5.022, 2.206, 9.798], [0.05, 9.358, 8.884], [5.321, 3.789, 9.533], [8.18, 9.082, 14.493], [7.445, 8.722, 11.856], [1.997, 7.071, 12.469], [6.69, 4.342, 6.794], [7.545, 0.778, 5.17], [4.416, 7.71, 5.899], [2.776, 3.269, 6.174], [7.495, 10.294, 11.252], [5.593, 3.934, 7.936], [2.401, 5.958, 5.615], [9.656, 5.201, 7.445], [9.346, 6.672, 6.834], [7.363, 2.893, 12.132], [8.824, 0.057, 5.898], [2.637, 3.691, 10.745], [0.5, 7.611, 12.568], [0.911, 8.359, 9.735], [1.202, 10.078, 5.991], [2.55, 5.073, 8.071], [4.798, 6.534, 8.215], [10.47, 7.486, 14.104], [3.996, 4.448, 10.215], [6.364, 1.635, 5.927], [6.654, 4.416, 10.228], [6.475, 1.238, 7.509], [7.869, 3.423, 10.727], [3.366, 1.736, 6.28], [7.773, 1.135, 8.492], [0.888, 9.844, 7.581], [3.457, 7.069, 11.746], [8.456, 7.984, 7.159], [6.737, 3.186, 5.682], [4.392, 5.961, 12.406], [7.437, 10.465, 9.635], [1.851, 8.677, 5.397], [5.233, 6.237, 17.458], [4.496, 2.093, 22.404], [6.396, 9.89, 19.232], [6.339, 3.352, 16.749], [0.873, 0.238, 18.222], [2.745, 0.944, 22.829], [9.129, 7.35, 17.324], [8.307, 2.803, 17.177], [2.743, 10.01, 21.301], [6.248, 10.009, 21.3], [10.034, 1.837, 18.904], [4.496, 3.346, 20.823], [4.374, 10.058, 16.774], [6.248, 8.636, 22.77], [9.746, 8.635, 22.781], [8.007, 8.598, 20.818], [2.902, 1.056, 13.921], [2.744, 6.197, 22.83], [6.166, 2.105, 18.592], [4.496, 0.621, 21.014], [9.743, 4.755, 21.306], [7.995, 5.874, 21.01], [6.247, 0.944, 22.828], [5.927, 8.021, 14.248], [8.062, 1.319, 18.546], [4.495, 7.343, 22.401], [9.152, 5.255, 17.18], [0.988, 8.597, 20.818], [7.998, 3.348, 20.821], [9.586, 9.891, 19.192], [8.098, 10.125, 17.217], [5.287, 4.492, 18.439], [0.995, 0.625, 21.012], [2.742, 4.757, 21.308], [4.494, 5.871, 21.015], [0.863, 3.423, 18.743], [4.696, 5.74, 15.745], [6.247, 3.385, 22.776], [0.216, 0.855, 16.4], [7.998, 0.624, 21.009], [2.725, 9.884, 19.177], [3.771, 7.368, 18.287], [0.994, 3.346, 20.825], [2.741, 8.637, 22.769], [6.246, 6.196, 22.828], [7.998, 2.091, 22.403], [6.246, 4.758, 21.305], [8.07, 8.616, 18.58], [4.497, 8.596, 20.818], [6.277, 1.387, 15.97], [4.238, 2.785, 16.73], [4.076, 2.89, 18.786], [0.953, 8.98, 17.304], [9.815, 4.796, 19.121], [7.166, 5.291, 17.066], [7.997, 7.343, 22.401], [6.182, 3.578, 14.621], [9.741, 3.383, 22.779], [10.001, 2.668, 15.514], [4.192, 1.134, 15.611], [0.992, 7.344, 22.402], [2.689, 4.344, 19.185], [9.742, 6.192, 22.83], [9.746, 10.005, 21.303], [9.745, 0.94, 22.83], [0.993, 5.872, 21.014], [4.501, 9.138, 18.618], [9.212, 4.252, 11.09], [0.419, 3.968, 16.92], [6.887, 1.864, 13.757], [2.745, 3.386, 22.78], [0.995, 2.09, 22.407], [8.637, 1.655, 14.494], [5.72, 5.696, 13.93], [2.631, 8.924, 9.88], [4.231, 10.494, 12.262], [6.279, 0.553, 11.968], [8.16, 6.904, 11.354], [5.34, 0.32, 14.164], [2.265, 1.866, 18.422], [6.287, 8.036, 17.534], [9.179, 4.599, 15.291], [10.055, 8.923, 15.737], [0.952, 2.857, 14.17], [1.796, 7.982, 18.746], [6.45, 9.598, 15.787], [7.701, 6.564, 13.199], [9.311, 5.843, 13.947]]}, "structure_after_r2SCAN": {"cell_angstrom": [10.5, 10.5, 28.0], "elements": "O Si Si O O Si Si O O Si O O Si O O O O O Si O O O O O O O O O Si O O Si O O O Si Si O O O Si O O O Si O O Si O O Si Si Si O Si O O O O Si O O Si Si Si O Si Si O O O O Hf Hf O Hf Hf O O O Hf Hf O O O O O O O O O O Hf O O O Hf Hf Hf O O O O O O Hf O Hf O O O O O O O O O Hf Hf Hf O O O Hf O O O Hf O O Hf Hf Hf O O Hf O O Hf O O Hf O Hf O Lu Li Lu O Li O O O O Lu O Li Lu O Li", "tags": "1000101111101001001100001010101011101111000010000101110001101010001001101211121122121222121222211212211122211212112222212111111212112122221111221111111111111111", "positions_angstrom": [[10.262, 0.169, 9.837], [2.773, 7.508, 6.051], [5.548, 6.995, 6.855], [3.584, 1.217, 7.796], [2.34, 2.538, 9.635], [3.217, 6.475, 8.561], [10.356, 5.226, 10.576], [2.763, 2.963, 12.161], [3.353, 0.149, 10.197], [7.14, 8.016, 13.27], [8.13, 2.413, 9.427], [2.497, 7.604, 7.65], [1.703, 2.054, 13.035], [8.548, 8.969, 5.893], [0.393, 4.509, 6.629], [0.202, 9.209, 12.217], [6.854, 7.806, 7.367], [10.115, 5.268, 8.992], [3.554, 1.476, 9.358], [3.948, 8.491, 11.852], [9.142, 8.653, 8.463], [6.147, 5.694, 6.093], [2.276, 0.732, 5.663], [8.913, 0.657, 7.43], [10.02, 6.581, 11.466], [10.33, 0.14, 5.286], [0.772, 1.218, 12.01], [8.212, 4.478, 7.337], [10.28, 0.078, 11.45], [4.796, 1.503, 5.513], [1.345, 4.706, 10.866], [2.027, 4.667, 6.583], [3.074, 6.888, 10.098], [8.718, 0.32, 11.833], [4.982, 2.194, 9.801], [0.05, 9.358, 8.884], [5.303, 3.772, 9.525], [7.933, 9.005, 14.301], [7.268, 8.634, 11.697], [1.87, 7.088, 12.464], [6.69, 4.342, 6.794], [7.545, 0.778, 5.17], [4.416, 7.71, 5.899], [2.776, 3.269, 6.174], [7.366, 10.22, 11.166], [5.593, 3.934, 7.936], [2.401, 5.958, 5.615], [9.656, 5.201, 7.445], [9.346, 6.672, 6.834], [7.324, 2.803, 12.088], [8.824, 0.057, 5.898], [2.604, 3.712, 10.711], [0.368, 7.617, 12.514], [0.9, 8.381, 9.763], [1.202, 10.078, 5.991], [2.55, 5.073, 8.071], [4.798, 6.534, 8.215], [10.258, 7.444, 14.008], [3.975, 4.442, 10.18], [6.364, 1.635, 5.927], [6.639, 4.388, 10.231], [6.475, 1.238, 7.509], [7.853, 3.388, 10.723], [3.366, 1.736, 6.28], [7.773, 1.135, 8.492], [0.888, 9.844, 7.581], [3.319, 7.03, 11.728], [8.456, 7.984, 7.159], [6.737, 3.186, 5.682], [4.188, 5.859, 12.358], [7.367, 10.439, 9.564], [1.851, 8.677, 5.397], [4.965, 6.115, 17.273], [4.203, 1.962, 22.172], [6.12, 9.771, 19.001], [6.119, 3.266, 16.582], [0.626, 0.128, 18.045], [2.452, 0.814, 22.596], [8.851, 7.259, 17.112], [8.079, 2.704, 16.977], [2.45, 9.88, 21.068], [5.956, 9.878, 21.066], [9.779, 1.724, 18.684], [4.203, 3.215, 20.59], [4.125, 9.959, 16.597], [5.955, 8.505, 22.536], [9.453, 8.504, 22.548], [7.714, 8.467, 20.585], [2.721, 1.012, 13.804], [2.451, 6.066, 22.597], [5.925, 2.002, 18.392], [4.203, 0.49, 20.781], [9.45, 4.624, 21.072], [7.702, 5.743, 20.777], [5.954, 0.813, 22.595], [5.742, 7.853, 14.093], [7.807, 1.197, 18.31], [4.202, 7.213, 22.168], [8.905, 5.176, 16.958], [0.695, 8.467, 20.585], [7.705, 3.217, 20.588], [9.289, 9.794, 18.972], [7.854, 9.984, 16.981], [5.056, 4.404, 18.301], [0.702, 0.494, 20.779], [2.449, 4.626, 21.075], [4.201, 5.74, 20.782], [0.594, 3.315, 18.516], [4.47, 5.56, 15.573], [5.954, 3.255, 22.543], [-0.013, 0.749, 16.203], [7.705, 0.494, 20.776], [2.453, 9.763, 18.956], [3.479, 7.251, 18.045], [0.702, 3.215, 20.592], [2.448, 8.506, 22.536], [5.953, 6.065, 22.595], [7.705, 1.96, 22.17], [5.953, 4.627, 21.072], [7.803, 8.499, 18.364], [4.204, 8.465, 20.585], [6.069, 1.282, 15.817], [4.03, 2.717, 16.541], [3.814, 2.792, 18.569], [0.678, 8.877, 17.136], [9.541, 4.682, 18.899], [6.92, 5.204, 16.87], [7.704, 7.213, 22.168], [5.994, 3.443, 14.467], [9.448, 3.252, 22.546], [9.795, 2.593, 15.33], [4.004, 1.049, 15.465], [0.699, 7.214, 22.169], [2.417, 4.234, 18.96], [9.45, 6.061, 22.597], [9.453, 9.875, 21.07], [9.452, 0.81, 22.597], [0.7, 5.741, 20.781], [4.222, 9.007, 18.403], [9.195, 4.22, 11.093], [0.18, 3.908, 16.712], [6.725, 1.725, 13.645], [2.452, 3.255, 22.548], [0.702, 1.96, 22.174], [8.468, 1.505, 14.364], [5.582, 5.551, 13.803], [2.629, 8.908, 9.804], [4.068, 10.438, 12.181], [6.14, 0.482, 11.868], [8.023, 6.832, 11.18], [5.149, 0.165, 14.047], [2.016, 1.756, 18.186], [6.013, 7.906, 17.337], [8.92, 4.496, 15.077], [9.783, 8.937, 15.571], [0.788, 2.858, 14.047], [1.55, 7.834, 18.465], [6.189, 9.434, 15.613], [7.539, 6.464, 13.001], [9.159, 5.761, 13.748]]}, "run_times": ["melt and quench of 2 cells with the learned potential PET-MAD, 64 runs (160 atoms): 1,886 to 5,383 s each on 4 vCPUs (AMD EPYC, Intel Xeon).", "r²SCAN relaxation, 128 runs (160 atoms): 102 to 1,441 s each on 16 vCPUs (AMD EPYC, Intel Xeon).", "HSE06 single point, 4 runs (160 atoms): 375 to 519 s each on 16 vCPUs (AMD EPYC)."]}